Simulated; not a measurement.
{"formula": "Ca2CdAs2", "space_group": "Cmc2_1", "property": "Seebeck coefficient against doping and temperature", "of": {"carriers": "holes"}, "method": {"name": "Boltzmann equation at a constant relaxation time, on HSE06's bands with spin–orbit coupling, as our own script fitted them to its levels and r²SCAN's", "program": "The DFT code and BoltzTraP2 26.3.1", "known_error": "In our only tests with gaps over 1 eV in r²SCAN, on three oxides and TiCoSb, whose gaps reach 2.2 eV, it fell short of all 14 measured coefficients, typically by a third. Our checks add no k-points between the lines that a note describes, so a value can occasionally be off by several times what they show, above all where many bands cross near an edge, as in a supercell."}, "notes": ["Each mass is that of one parabolic band with as many holes and the same conductivity or Seebeck coefficient.", "The values without an axis are for grains of all orientations side by side.", "While one sign of carrier conducts, the coefficient depends on how the relaxation time changes with energy, and not on its length. The second set of values has scattering in proportion to the density of states, which in doped crystals missed measurements by more, nearly always falling short, and sometimes had the wrong sign.", "Doping only moves the Fermi level in the static crystal's bands, which is crude at 10²¹ per cm³. Phonon drag and polarons are left out, and whether the crystal can be so doped or so heated isn't calculated.", "The remaining notes are on the crystal's structure and ground state.", "The gap in r²SCAN+rVV10 is typically 20 to 30% too narrow, by our tests."], "structure": {"cell": {"a": 4.298, "b": 16.37, "c": 7.125}, "sites": [["Ca", "4a", 0, 0.0327, 0], ["Ca", "4a", 0, 0.2001, 0.3433], ["Cd", "4a", 0, 0.4015, 0.1643], ["As", "4a", 0, 0.1807, 0.7708], ["As", "4a", 0, 0.4356, 0.7879]], "relaxed_in": "r²SCAN+rVV10", "starting_structure": "a measured one from the Crystallography Open Database"}, "values": {"net_doping_per_cm3": [1e+18, 1e+19, 1e+20, 1e+21], "seebeck_coefficient_microvolt_per_K": {"300 K": [431, 246, 99, 41], "600 K": [548, 353, 176, 76], "900 K": [621, 424, 238, 107]}, "seebeck_coefficient_with_scattering_by_density_of_states_microvolt_per_K": {"300 K": [342, 163, 52, 9], "600 K": [460, 266, 101, 17], "900 K": [527, 330, 148, 32]}, "seebeck_coefficient_by_axis_microvolt_per_K": {"a": {"300 K": [417, 232, 94, 41], "600 K": [539, 344, 172, 77], "900 K": [616, 420, 236, 109]}, "b": {"300 K": [455, 266, 103, 38], "600 K": [557, 361, 177, 72], "900 K": [623, 426, 237, 104]}, "c": {"300 K": [439, 255, 105, 44], "600 K": [558, 362, 183, 78], "900 K": [629, 432, 244, 106]}}, "conductivity_over_relaxation_time_1e18_per_ohm_m_s": {"300 K": [0.053, 0.51, 4.6, 28], "600 K": [0.045, 0.44, 4.1, 28], "900 K": [0.038, 0.38, 3.6, 27]}, "conductivity_over_relaxation_time_by_axis_1e18_per_ohm_m_s": {"a": {"300 K": [0.083, 0.78, 6.2, 38], "600 K": [0.063, 0.62, 5.5, 37], "900 K": [0.052, 0.52, 4.8, 36]}, "b": {"300 K": [0.04, 0.41, 4.2, 24], "600 K": [0.039, 0.38, 3.7, 24], "900 K": [0.034, 0.33, 3.2, 23]}, "c": {"300 K": [0.035, 0.34, 3.4, 23], "600 K": [0.032, 0.32, 3.0, 22], "900 K": [0.028, 0.28, 2.7, 21]}}, "undoped_seebeck_coefficient_microvolt_per_K": {"900 K": -394}, "undoped_seebeck_coefficient_with_scattering_by_density_of_states_microvolt_per_K": {"900 K": -774}, "undoped_seebeck_coefficient_by_axis_microvolt_per_K": {"a": {"900 K": -424}, "b": {"900 K": -308}, "c": {"900 K": -431}}, "undoped_conductivity_over_relaxation_time_1e18_per_ohm_m_s": {"900 K": 0.00025}, "undoped_conductivity_over_relaxation_time_by_axis_1e18_per_ohm_m_s": {"a": {"900 K": 0.00034}, "b": {"900 K": 0.0002}, "c": {"900 K": 0.0002}}, "undoped_carriers_of_each_sign_per_cm3": {"900 K": 2000000000000000.0}, "fermi_level_below_the_valence_band_top_eV": {"300 K": [-0.06, 0.01, 0.11, 0.35], "600 K": [-0.19, -0.07, 0.08, 0.33], "900 K": [-0.35, -0.17, 0.03, 0.31]}, "conductivity_mass_in_electron_masses": {"300 K": [0.53, 0.55, 0.61, 1.0], "600 K": [0.63, 0.64, 0.69, 1.0], "900 K": [0.74, 0.75, 0.79, 1.1]}, "seebeck_mass_in_electron_masses": {"300 K": [0.62, 0.66, 0.77, 1.4], "600 K": [0.77, 0.78, 0.84, 1.3], "900 K": [0.9, 0.9, 0.96, 1.3]}, "highest_power_factor_over_relaxation_time_1e10_W_per_m_K2_s": {"300 K": 4.7, "600 K": 16, "900 K": 30}, "doping_at_that_power_factor_per_cm3": {"300 K": 1e+21, "600 K": 1e+21, "900 K": 1e+21}, "seebeck_coefficient_at_that_power_factor_microvolt_per_K": {"300 K": 41, "600 K": 76, "900 K": 107}, "with_a_coefficient_of_at_least_100_microvolt_per_K": {"highest_power_factor_over_relaxation_time_1e10_W_per_m_K2_s": {"300 K": 4.7, "600 K": 14}, "doping_at_that_power_factor_per_cm3": {"300 K": 7e+19, "600 K": 4e+20}, "seebeck_coefficient_at_that_power_factor_microvolt_per_K": {"300 K": 123, "600 K": 101}}, "gap_of_these_bands_eV": 1.56}, "ground_state": {"method": "r²SCAN+rVV10", "program": "dft", "energy_above_hull_meV_per_atom": 0, "magnetic_order": "none"}, "notes_on_the_results": {"notes": ["The bands are r²SCAN's, corrected by a fit to HSE06's own levels at 42 k-points. Near the edges the fit misses a point that is left out of it by about 7 meV, on average.", "The bands have a gap of 1.56 eV, against a gap of 1.34 eV in r²SCAN with spin–orbit coupling.", "Within 0.3 eV of their top, the valence bands have maxima at Γ (one valley) and at Γ (one valley, 0.06 eV lower).", "The sums count the calculated bands' states within 1.2 eV of the band edges, with BoltzTraP2's limit on the Fermi function's argument (fd._FD_XMAX) set to 60. For the second set, our script finds the mean squared velocity at each energy in bins of 0.005 meV, on up to eight randomly shifted k-meshes.", "BoltzTraP2 interpolated the bands from 465 k-points that symmetry leaves distinct, and misses further points near the edges by about 1 meV. The crystal's lattice planes lie up to 8.2 Å apart, so each k-point near a band edge was put on a line of 12 across the zone, at right angles to those planes. As a check, the sums were repeated with lines of half as many, and with a Fourier series that is smoother from one line to the next, each time with other random shifts. That changes the given tables of Seebeck coefficients and conductivities by 3% or less, with a coefficient's size taken as at least 86 μV/K and at most 500.", "The undoped values hang on the gap, and the coefficient above all on the assumption that electrons and holes have the same relaxation time. At 900 K they hold only for a perfect crystal, since a real one's defects can outnumber so few carriers. At 300 and 600 K so few carriers cross the gap that they aren't given.", "The highest power factor is sought among the dopings of 10¹⁷ to 10²¹ per cm³ that give the coefficient the carriers' own sign, and leave the Fermi level within 0.5 eV of the gap. At 300, 600 and 900 K it is still rising at one of those limits. At 300 and 600 K its coefficient is under 100 μV/K in size, so the carriers' own conduction of heat would leave a poor thermoelectric."]}, "run_times": {"this_property": ["r²SCAN single point, 2 runs (10 atoms): 10 s (48 k-points) and 14 s (162 k-points) on 4 vCPUs.", "r²SCAN single point with band energies, 2 runs (10 atoms, 48 k-points): 16 s (bands at 4 k-points) and 24 s (bands at 66 k-points) on 4 vCPUs (Intel Xeon).", "r²SCAN+SOC single point with band energies, 8 runs (10 atoms, 48 k-points): from 10 s (bands at 4 k-points) to 63 s (bands at 74 k-points) on 16 vCPUs, summing to 3.2 min.", "Gaussian-process model of a hybrid's correction to the bands, 3 runs: 1 to 2 s each on 4 vCPUs (AMD EPYC), summing to 4 s.", "HSE06+SOC single point with band energies, 4 runs (10 atoms, 36 k-points, light settings): from 1.9 min (bands at 9 k-points) to 3.5 min (bands at 6 k-points) on 32 vCPUs, summing to 10 min.", "r²SCAN+SOC single point with band energies, 3 runs (10 atoms, 48 k-points): from 2.0 min to 2.2 min (both of those: bands at 100 k-points) on 16 vCPUs (Intel Xeon), summing to 6.2 min.", "BoltzTraP2, band interpolation and Boltzmann transport, 3 runs (10 atoms, 18 bands): from 28 s to 46 s (both of those: 465 irreducible k-points) on 4 vCPUs (AMD EPYC), summing to 2.0 min.", "BoltzTraP2, band interpolation and search for valleys (10 atoms, 18 bands, 172 irreducible k-points): 13 s on 4 vCPUs (AMD EPYC).", "Together these used 8.2 vCPU-hours."]}}